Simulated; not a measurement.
{"formula": "Tl4Ta2S11", "space_group": "P-1", "property": "Bader charges", "method": {"name": "r²SCAN+rVV10, with Bader's analysis of the density", "program": "our DFT code", "known_error": "In our tests on over 100 crystals, our DFT code's and VASP's mean charges of an element differed by 0.01 e in the median, and by about 0.3 e at most, in perchlorates, where our DFT code's match a calculation with all the electrons."}, "notes": ["Sites are numbered by element in the order of the structure's list, and are given only where an element's atoms differ by 0.05 e or more.", "A Bader charge is not an oxidation state: in a salt it's usually smaller, and in an alloy it also counts how the atoms share the space.", "Our own script averages the atoms' charges, and gives any maximum of the density on a bond between two like atoms of a non-metal or metalloid to those atoms.", "The values leave out spin–orbit coupling.", "The remaining notes are on the crystal's structure and ground state.", "The gap in r²SCAN+rVV10 is typically 20 to 30% too narrow, by our tests."], "values": {"mean_charges_e": {"Tl": 0.67, "Ta": 2.1, "S": -0.62}, "charges_of_unlike_sites_e": {"S1": -0.47, "S2": -0.51, "S3": -0.48, "S4": -0.55, "S5": -0.46, "S6": -0.93, "S7": -0.56, "S8": -0.51, "S9": -0.47, "S10": -0.99, "S11": -0.93}, "mean_basin_volumes_Å3": {"Tl": 29.2, "Ta": 11.9, "S": 26.5}}, "structure": {"cell": {"a": 7.716, "b": 8.872, "c": 13.251, "alpha": 73.02, "beta": 88.76, "gamma": 85.9}, "sites": [["Tl", "2i", 0.0035, 0.278, 0.3834], ["Tl", "2i", 0.2494, 0.5902, 0.9169], ["Tl", "2i", 0.2819, 0.0278, 0.9316], ["Tl", "2i", 0.4347, 0.2391, 0.522], ["Ta", "2i", 0.1644, 0.8887, 0.3105], ["Ta", "2i", 0.3824, 0.631, 0.198], ["S", "2i", 0.0295, 0.3208, 0.616], ["S", "2i", 0.0966, 0.9337, 0.7484], ["S", "2i", 0.1028, 0.5589, 0.1532], ["S", "2i", 0.1081, 0.8003, 0.1318], ["S", "2i", 0.1322, 0.1381, 0.1693], ["S", "2i", 0.2296, 0.9593, 0.4571], ["S", "2i", 0.2307, 0.5989, 0.3903], ["S", "2i", 0.3826, 0.5156, 0.685], ["S", "2i", 0.4583, 0.3467, 0.257], ["S", "2i", 0.4666, 0.8675, 0.2465], ["S", "2i", 0.4813, 0.2994, 0.9636]], "relaxed_in": "r²SCAN+rVV10", "starting_structure": "a measured one from the Crystallography Open Database"}, "ground_state": {"method": "r²SCAN+rVV10", "program": "our DFT code", "energy_above_hull_meV_per_atom": 0, "magnetic_order": "none"}, "run_times": {"this_property": ["Our DFT code, r²SCAN+rVV10 single point with Bader charges (34 atoms, 60 k-points): 47 s on 16 vCPUs (AMD EPYC)."]}}